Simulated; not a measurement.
{"formula": "C17H15N5O2", "space_group": "P1", "property": "relaxed structure and formation energy", "method": {"name": "r²SCAN+rVV10", "program": "dft", "known_error": "On molecular and organic crystals with hydrogen in our tests, none with a Hubbard U, it put 14 formation energies 0.1 eV per atom below their measured enthalpies, and made volumes 5% too small, on average. Its competing phases and elements may have used any of our builds. Put on one zero, their energies agreed within 0.13 meV per atom in nine of ten, but about one magnetic run in fifty ended in another state."}, "notes": ["The hull is built from a list of measured and predicted phases of these elements, in the same method. Most of those were relaxed by a learned potential and then loosely by DFT, which in a few left the potential's cell as it was.", "The formation energy leaves out zero-point energy, which matters with so much hydrogen, and in our tests those of compounds rich in N–H bonds lay 0.06 to 0.19 eV per atom below their measured enthalpies.", "The cohesive energy is relative to free atoms, and not to free molecules.", "An organic compound can lie far above the hull and still keep, since its bonds change only over high barriers.", "The groups are judged by their atoms' distances, and leave out bonds to metals.", "A label such as C1 counts that element's sites, in the structure's order.", "The formation energy is relative to graphite, H₂ molecules, O₂ molecules and N₂ molecules.", "Our list of phases has no other structure of this formula, so none was compared."], "caution": "Some of these results are doubtful; see the notes after them.", "values": {"formation_energy_eV_per_atom": -0.069, "energy_above_hull_meV_per_atom": 250, "cohesive_energy_eV_per_atom": 5.09, "band_gap_eV": 1.89, "gap_is_direct": false, "least_direct_gap_eV": 1.91, "density_g_per_cm3": 1.51, "volume_Å3_per_atom": 9.07, "magnetic_order": "none", "covalent_groups_of_non_metals_per_formula_unit": {"C17H15N5O2": 1}, "dimensions_of_bonding": 0, "is_polar": true, "nearest_neighbours_Å": {"H–N": 1.01, "C–H": 1.08, "O–N": 1.26, "C–N": 1.3, "C–O": 1.34, "C–C": 1.38}, "neighbours": {"C1": "2 N at 1.32 and 1.34 Å and 1 C at 1.45 Å", "C2, C3, C4, C8, C9, C10, C12, C13, C15 and C17": "1 H at 1.08 to 1.09 Å and 2 C at 1.38 to 1.40 Å (C–C–C 119 to 121°)", "C5 and C14": "1 N at 1.35 to 1.39 Å and 2 C at 1.40 to 1.45 Å", "C6": "1 N at 1.30 Å, 1 O at 1.34 Å and 1 C at 1.43 Å", "C7": "3 C (1 at 1.39, 1 at 1.40 and 1 at 1.50 Å)", "C11": "2 H at 1.09 Å (109° apart), 1 O at 1.44 Å and 1 C at 1.50 Å (O–C–C 111°)", "C16": "3 N (1 at 1.33, 1 at 1.34 and 1 at 1.37 Å)", "H1": "1 N at 1.03 Å, facing 1 O at 1.71 Å (N–H···O 141°)", "H2, H3, H4, H5, H6, H7, H8, H10, H11, H12, H14 and H15": "1 C at 1.08 to 1.09 Å", "H9": "1 N at 1.03 Å, facing 1 N at 1.85 Å (N–H···N 179°)", "H13": "1 N at 1.01 Å", "O1": "1 N at 1.26 Å", "O2": "2 C at 1.34 and 1.44 Å (117° apart)", "N1 and N4": "2 C at 1.30 to 1.37 Å (116 to 117° apart)", "N2": "1 O at 1.26 Å and 1 C at 1.35 Å (O–N–C 119°)", "N3": "2 H at 1.01 and 1.03 Å (119° apart) and 1 C at 1.33 Å", "N5": "1 H at 1.03 Å and 2 C at 1.34 and 1.39 Å (C–N–C 131°)"}, "lowest_mixture_of_other_formulas": [{"formula": "C", "share_of_atoms": 0.41}, {"formula": "NH3", "space_group": "P2_13", "share_of_atoms": 0.308, "formation_energy_eV_per_atom": -0.365, "structure_is_from": "the Materials Project"}, {"formula": "NH4CH2O2N", "space_group": "Ibam", "share_of_atoms": 0.282, "formation_energy_eV_per_atom": -0.731, "structure_is_from": "the Materials Project"}], "energy_above_that_mixture_meV_per_atom": 250}, "measured": ["Measured at 120 K: a = 4.762 Å, b = 5.812 Å, c = 13.564 Å, α = 79.85°, β = 87.35° and γ = 89.69° (Melguizo et al., Acta Crystallographica B, 2003; COD 2103872). The relaxed volume is 4.2% smaller. In the measured cell, the relaxed fractional coordinates put every atom but H within 0.12 Å of its measured place, and every H within 0.26 Å. A measured place of H is often rough, above all where it was found with X-rays, which hardly see H and put it too near the atom that it is bonded to.", "Measured: volume 9.47 Å³/atom (120 K, diffraction)."], "structure": {"cell": {"a": 4.699, "b": 5.71, "c": 13.412, "alpha": 79.76, "beta": 87.48, "gamma": 90.14}, "sites": [["C", "1a", 0, 0, 0], ["C", "1a", 0.0062, 0.6913, 0.525], ["C", "1a", 0.1989, 0.5376, 0.3489], ["C", "1a", 0.2107, 0.8233, 0.4604], ["C", "1a", 0.228, 0.8769, 0.0563], ["C", "1a", 0.2917, 0.9637, 0.1465], ["C", "1a", 0.3065, 0.7491, 0.3715], ["C", "1a", 0.3373, 0.1264, 0.6933], ["C", "1a", 0.3817, 0.2713, 0.7643], ["C", "1a", 0.4885, 0.9153, 0.6989], ["C", "1a", 0.5253, 0.8952, 0.3021], ["C", "1a", 0.5743, 0.2105, 0.8403], ["C", "1a", 0.6816, 0.8522, 0.7738], ["C", "1a", 0.7269, -0.0008, 0.845], ["C", "1a", 0.8925, 0.4842, 0.5009], ["C", "1a", 0.9441, 0.2385, 0.1177], ["C", "1a", 0.9908, 0.4074, 0.4128], ["H", "1a", 0.0484, 0.7738, 0.9062], ["H", "1a", 0.1833, 0.1754, 0.6356], ["H", "1a", 0.2764, 0.4747, 0.281], ["H", "1a", 0.295, 0.9871, 0.4786], ["H", "1a", 0.2619, 0.4341, 0.7625], ["H", "1a", 0.4541, 0.7976, 0.6454], ["H", "1a", 0.5028, 0.084, 0.3048], ["H", "1a", 0.5996, 0.3222, 0.8964], ["H", "1a", 0.6496, 0.5099, 0.1091], ["H", "1a", 0.7415, 0.8403, 0.3213], ["H", "1a", 0.7291, 0.3837, 0.5505], ["H", "1a", 0.7961, 0.6859, 0.7793], ["H", "1a", 0.8682, 0.4667, 0.2138], ["H", "1a", 0.9071, 0.2446, 0.3936], ["H", "1a", 0.9334, 0.7526, 0.5937], ["O", "1a", 0.3129, 0.5972, 0.9601], ["O", "1a", 0.5038, 0.8562, 0.1995], ["N", "1a", 0.1519, 0.135, 0.1786], ["N", "1a", 0.3715, 0.6848, 0.0371], ["N", "1a", 0.8036, 0.4137, 0.1507], ["N", "1a", 0.8656, 0.1802, 0.0306], ["N", "1a", 0.928, 0.9193, 0.9163]], "relaxed_in": "r²SCAN+rVV10", "before_relaxation": {"source": "a measured one from the Crystallography Open Database", "space_group": "P1", "cell": {"a": 4.762, "b": 5.812, "c": 13.564, "alpha": 79.85, "beta": 87.35, "gamma": 89.69}, "sites": [["C", "1a", 0, 0, 0], ["C", "1a", 0.0041, 0.691, 0.523], ["C", "1a", 0.1923, 0.5392, 0.3496], ["C", "1a", 0.2052, 0.8241, 0.4581], ["C", "1a", 0.2228, 0.8771, 0.0568], ["C", "1a", 0.283, 0.9599, 0.1462], ["C", "1a", 0.2993, 0.748, 0.3707], ["C", "1a", 0.3504, 0.1428, 0.6957], ["C", "1a", 0.3925, 0.2819, 0.7669], ["C", "1a", 0.4948, 0.9361, 0.6992], ["C", "1a", 0.5149, 0.8896, 0.3015], ["C", "1a", 0.5816, 0.217, 0.8419], ["C", "1a", 0.6855, 0.8698, 0.7734], ["C", "1a", 0.7306, 0.0104, 0.845], ["C", "1a", 0.896, 0.4895, 0.4997], ["C", "1a", 0.9408, 0.234, 0.117], ["C", "1a", 0.9887, 0.4117, 0.4138], ["H", "1a", 0.029, 0.8027, 0.9035], ["H", "1a", 0.2218, 0.1901, 0.6446], ["H", "1a", 0.2589, 0.4836, 0.291], ["H", "1a", 0.2762, 0.9651, 0.4738], ["H", "1a", 0.2907, 0.4237, 0.7644], ["H", "1a", 0.4644, 0.8393, 0.6511], ["H", "1a", 0.4875, 0.0576, 0.3037], ["H", "1a", 0.6084, 0.3132, 0.8906], ["H", "1a", 0.668, 0.4801, 0.1163], ["H", "1a", 0.7055, 0.8454, 0.3241], ["H", "1a", 0.7565, 0.4034, 0.5432], ["H", "1a", 0.7862, 0.7276, 0.7756], ["H", "1a", 0.8498, 0.4477, 0.2072], ["H", "1a", 0.9144, 0.2718, 0.3981], ["H", "1a", 0.9426, 0.741, 0.5834], ["O", "1a", 0.3119, 0.6054, 0.9595], ["O", "1a", 0.4912, 0.8507, 0.1992], ["N", "1a", 0.1457, 0.1308, 0.1789], ["N", "1a", 0.3699, 0.6876, 0.0379], ["N", "1a", 0.8041, 0.4067, 0.1506], ["N", "1a", 0.8656, 0.1774, 0.0312], ["N", "1a", 0.9329, 0.9246, 0.9164]]}}, "notes_on_the_results": {"notes": ["DFT reaches this structure both by itself and after a learned potential has taken the relaxation's first steps. No distortion of lower symmetry was looked for, except any that an order of spins or orbitals brings, so the crystal may be unstable against one.", "The strongest bonds, judged by their lengths, form separate C₁₇H₁₅O₂N₅ groups, and the shortest contact between those is H–N at 1.85 Å. Between atoms other than H it is N–N at 2.88 Å.", "No moments survive from a start with parallel spins.", "The band gap is indirect, from the zone-boundary point k = (0.5, −0.5, 0) to the zone-boundary point k = (0, 0.5, 0). The least direct gap lies at a point near k = (0.43, −0.19, 0.22). Here k is in the reciprocal axes of the conventional cell.", "In our tests on crystals of molecules, so narrow a gap in r²SCAN+rVV10 was typically 25 to 40% narrower than HSE06's, which may itself be too narrow."]}, "run_times": {"relaxation_and_ground_state": ["The learned potential PET-MAD, first guess at the structure, which DFT may not use (39 atoms): 32 s on 4 vCPUs (Intel Xeon).", "r²SCAN+rVV10 single point, 2 runs (39 atoms, spin-polarised): 12 s (24 k-points) and 16 s (32 k-points) on 16 vCPUs (AMD EPYC).", "r²SCAN+rVV10 relaxation, 5 runs (39 atoms): from 9 s (32 k-points, 2 steps) to 35 s (24 k-points, 14 steps) on 16 vCPUs (AMD EPYC), summing to 1.9 min.", "r²SCAN+rVV10 single point with band energies, 2 runs (39 atoms, 32 k-points): 18 s (bands at 54 k-points) and 34 s (bands at 139 k-points) on 16 vCPUs (AMD EPYC).", "Together these used 53 vCPU-minutes."]}}